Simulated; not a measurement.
{"formula": "Rb2Pd3HfS6", "space_group": "Fmmm", "property": "spin–orbit splittings at the band edges", "method": {"name": "r²SCAN with spin–orbit coupling", "program": "dft", "known_error": "In our tests on 11 semiconductors with no atom heavier than tellurium, r²SCAN's split-off energies were typically 5% under the measured ones (in Carrier and Wei, arXiv:cond-mat/0403409), while its gaps are usually too narrow, and its spin splittings have had only one test against measurement (Sakano et al., arXiv:1205.3005)."}, "notes": ["The bands, and so the gap, were made self-consistent with spin–orbit coupling, with no atom moved.", "The crystal has an inversion, which with time reversal keeps every level twofold, so no band's spins are split.", "Coordinates of k are in the reciprocal axes of the conventional cell.", "The remaining notes are on the crystal's structure and ground state.", "The gap in r²SCAN is typically 20 to 30% too narrow, by our tests."], "values": {"r²SCAN_gap_without_the_coupling_eV": 1.41, "r²SCAN_gap_with_the_coupling_eV": 1.41, "valence_top_at": "near k = (0.67, 0, 0)", "conduction_bottom_at": "zone-boundary point k = (0, 1, 1)", "valence_spin_splitting_meV": 0, "valence_spin_splitting_coefficient_α_eV_Å": 0, "conduction_spin_splitting_meV": 0, "conduction_spin_splitting_coefficient_α_eV_Å": 0}, "structure": {"cell": {"a": 9.691, "b": 14.525, "c": 16.742}, "sites": [["Rb", "8f", 0.25, 0.25, 0.25], ["Rb", "8h", 0, 0.1948, 0], ["Pd", "8g", 0.3306, 0, 0], ["Pd", "16n", 0.1649, 0, 0.1619], ["Hf", "8i", 0, 0, 0.3329], ["S", "16m", 0, 0.1054, 0.2088], ["S", "32p", 0.1806, 0.1067, 0.3954]], "relaxed_in": "r²SCAN", "starting_structure": "a guess, made by putting other elements into another crystal's structure, and relaxing or resizing it with learned potentials"}, "ground_state": {"method": "r²SCAN", "program": "dft", "energy_above_hull_meV_per_atom": 0, "magnetic_order": "none"}, "notes_on_the_results": {"notes": ["Without the coupling, neither edge is a threefold level that lies clear of the other bands, so no split-off energy is given."]}, "run_times": {"this_property": ["r²SCAN+SOC single point with band energies (24 atoms, 16 k-points, with a search for the band edges over many further k-points): 34 s on 16 vCPUs (Intel Xeon)."]}}